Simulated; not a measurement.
{"formula": "TlLaSiSe4", "space_group": "P2_1/m", "property": "orbital make-up of the electronic states", "method": {"name": "r²SCAN+rVV10, with Löwdin's projections of the states", "program": "our DFT code", "known_error": "In our tests on 61 crystals, our DFT code and VASP agreed within 0.05 eV on a centre and 1 point on a share nine times in ten, but another choice of orbitals often changes a share by 10 to 60% of itself, and typically moves a centre by 0.1 eV, or by 0.3 for an early metal's d and 0.7 for a metal's p."}, "notes": ["Our DFT code projects the states on free atoms' orbitals, made orthogonal by Löwdin's method, and our own script averages over energy, so counts and shares are approximate.", "A shell's centre is the mean energy of the middle 80% of its filled states, over all its element's atoms, and its marks are the means around their 10% and 90% points. Its count includes its share of the bonds, so a formally empty shell has one too.", "Energies are from the valence-band top, and states are counted down to −12 eV, or −17 for Tl 6s, Tl 6p, La 5d, Si 3p and Se 4p. A shell may have gaps between its marks, so its centre is a mean and needn't be a level. Weight in a distant band can pull a mark far out, and the centre too.", "The shares of the highest filled and the lowest empty state are means over any states that are degenerate with them. Those within 0.3 eV can differ, since a flatter band nearby can outweigh that state.", "The rest of the states lies in shells that aren't named, such as most elements' outer s, or in no orbital, as between the atoms. Most metals' empty p shells aren't projected on, so their neighbours' counts and shares take in part of that weight.", "The d shell of La is wide enough to take in part of the neighbours' states, so its weight in the filled states can be too high.", "The f shell of La is empty in the free atom, so its count is mixed in from other states, and its weight in the filled states depends much on the projection.", "r²SCAN puts the empty f levels of La too low, so their share of the lowest empty states can be too high.", "These states are calculated without spin–orbit coupling, which would split Se 4p and Tl 6p.", "The remaining notes are on the crystal's structure and ground state.", "The gap in r²SCAN+rVV10 is typically 20 to 30% too narrow, by our tests."], "values": {"filled_shells": {"Tl 6s": {"electrons_per_atom": 1.9, "centre_eV": -4.1, "lower_mark_eV": -5.4, "upper_mark_eV": -0.9}, "Tl 6p": {"electrons_per_atom": 0.9, "centre_eV": null, "lower_mark_eV": null, "upper_mark_eV": -1.0}, "La 5d": {"electrons_per_atom": 1.7, "centre_eV": null, "lower_mark_eV": null, "upper_mark_eV": -0.8}, "La 4f": {"electrons_per_atom": 0.2, "centre_eV": -1.09, "lower_mark_eV": -3.1, "upper_mark_eV": -0.4}, "Si 3p": {"electrons_per_atom": 2.3, "centre_eV": null, "lower_mark_eV": null, "upper_mark_eV": -2.6}, "Se 4p": {"electrons_per_atom": 4.5, "centre_eV": -1.93, "lower_mark_eV": -4.8, "upper_mark_eV": -0.5}}, "shares_within_0.3_eV_of_the_valence_band_top_percent": {"Se 4p": 89, "Tl 6s": 3, "La 5d": 2, "La 4f": 2, "Tl 6p": 1, "Si 3p": 1, "the rest": 3}, "shares_within_0.3_eV_of_the_conduction_band_bottom_percent": {"La 5d": 33, "Tl 6p": 20, "Se 4p": 13, "La 4f": 7, "Si 3p": 2, "the rest": 24}, "shares_of_the_highest_filled_state_percent": {"Se 4p": 94, "Tl 6p": 1, "La 5d": 1, "Si 3p": 1, "the rest": 3}, "shares_of_the_lowest_empty_state_percent": {"La 5d": 41, "Se 4p": 18, "Tl 6p": 12, "La 4f": 2, "Si 3p": 1, "the rest": 25}}, "structure": {"cell": {"a": 6.809, "b": 6.867, "c": 8.868, "beta": 107.93}, "sites": [["Tl", "2e", 0.2383, 0.25, 0.4327], ["La", "2e", 0.2638, 0.25, 0.9448], ["Si", "2e", 0.7103, 0.25, 0.8075], ["Se", "2e", 0.8953, 0.25, 0.0705], ["Se", "2e", 0.9048, 0.25, 0.6442], ["Se", "4f", 0.4912, 0.5075, 0.7644]], "relaxed_in": "r²SCAN+rVV10", "starting_structure": "a calculated one from the Alexandria database"}, "ground_state": {"method": "r²SCAN+rVV10", "program": "our DFT code", "energy_above_hull_meV_per_atom": 0, "magnetic_order": "none"}, "notes_on_the_results": {"notes": ["Part of Tl 6p lies far down, among the s bands, which pull its lower mark down to −12.8 eV, and can pull its centre too, which comes out at −4.03 eV, so neither is given as a value.", "Part of La 5d lies far down, among the s bands, which pull its lower mark down to −11.0 eV, and can pull its centre too, which comes out at −2.80 eV, so neither is given as a value.", "Part of Si 3p lies far down, among the s bands, which pull its lower mark down to −12.3 eV, and can pull its centre too, which comes out at −5.86 eV, so neither is given as a value."]}, "run_times": {"this_property": ["Our DFT code, r²SCAN+rVV10 single point with density of states (14 atoms, 48 k-points, 504-point k-mesh for the density of states): 99 s on 16 vCPUs (Intel Xeon)."]}}